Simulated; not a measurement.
{"formula": "CoO", "space_group": "Fm-3m", "property": "the optical frequencies, with the atoms that move in each", "method": {"name": "lattice dynamics at Γ, starting from the crystal as relaxed in B3LYP", "program": "our DFT code", "run_in": "B3LYP", "as_run": ["Our DFT code calculated the vibrations at Γ by perturbation theory in B3LYP, for the relaxed crystal, in its magnetic order and averaged over that order's domains."], "in_general": "The harmonic frequencies at the zone centre of the primitive cell are calculated in the ground state's own method and magnetic order, for a metal or an insulator. They leave out the longitudinal shift, anharmonicity and the rest of the zone, so they can't show that a crystal is stable. Against 15 or more crystals' measurements, r²SCAN's and HSE06's highest frequency was typically 2 or 3% off, more if soft. Our DFT code gives the force constants, or VASP the forces on displaced atoms, from which our own scripts take them. The scripts impose the crystal's symmetry and the acoustic sum rule, and find the modes."}, "structure": {"cell": {"a": 4.295}, "sites": [["Co", "4a", 0, 0, 0], ["O", "4b", 0.5, 0.5, 0.5]], "relaxed_in": "B3LYP", "starting_structure": "a measured one from the Crystallography Open Database"}, "values": {"lowest_optical_vibration_at_Γ_in_cm⁻¹": 315, "highest_vibration_at_Γ_without_the_longitudinal_shift_in_cm⁻¹": 315}, "notes_on_the_results": {"notes": ["Our DFT code calculated the vibrations at Γ by perturbation theory in B3LYP, for the relaxed crystal, in its magnetic order and averaged over that order's domains.", "Optical vibrations at Γ in cm⁻¹: 315 (×3). Its kinetic energy is 79% O and 21% Co. In a polar crystal these are the transverse frequencies.", "Each element's frequency in cm⁻¹, if one of its atoms moved in every primitive cell, all in step, with the other atoms held, as a root mean square over sites and directions: Co 146 and O 279. That leaves out the forces between an atom and its own copies, the nearest 3.0 Å away, so an atom that moved alone could be far faster. The root mean square of all the frequencies at Γ, with the three acoustic ones as zero, is 223 cm⁻¹."]}, "run_times": {"this_calculation": ["Our DFT code, B3LYP DFPT Γ-point phonons with their ground state (4 atoms, 500 k-points, spin-polarised): 4.3 min on 16 vCPUs (AMD EPYC)."]}}